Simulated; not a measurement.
{"subject": "A step of wet etching: the Si–O bond of Si(OH)₂F–OSi(OH)₃, attacked in water by F⁻, with no further water molecules", "context": "The cluster is a free molecule that stands for one site of SiO₂, with no lattice to hold it. The etchant is met in ammonium fluoride and buffered HF. Clusters and etchants are crossed systematically, so this needn't be a workable etch, and one step's rate isn't a film's etch rate.", "cluster_smiles": "O[Si](O)(O)[O:2][Si:1](O)(O)F", "etchant_smiles": "[F-:3]", "numbered_atoms": "1 is the centre, 2 leaves it, and 3 or an atom like it attacks. Protons on N, O, S and halogens are free to move, so the names are of the starting forms.", "total_charge": -1, "method": {"search": "A learned potential (OrbMol-v2), with a correction for the solvent that we fitted to DFT, searched at random for the complexes, intermediates and saddles, with protons passing directly or by way of the other molecules. It kept only paths on which the named etchant breaks the named bond, though a water may bind the centre too, and which leave the cluster's other bonds whole. So an attack by another of the molecules, on another bond or on a capping group may be faster. Most of that search ran on a quicker network that we taught to copy the potential, which then refined the lowest. All structures are closed shells, so no path by way of radicals, or of the solid's own electrons and holes, was searched.", "structures_and_vibrations": "B3LYP-D4 in PySCF, in a C-PCM continuum of water with SMD's radii (but at least 2 Å for metals), then converged the lowest candidates, followed each saddle downhill to both its ends by relaxations in short steps, and gave the vibrations, by differences of its forces. Its basis is def2-SVP on H to F, and def2-TZVP on heavier atoms without the main groups' f functions, with diffuse functions on N, chalcogens and halogens. Every structure, vibration and energy here is from DFT or beyond. ", "energies": "Final energies are single points by PySCF, in the def2-TZVPD basis with density fitting, in SMD's continuum of water at 25 °C, with SMD18's radii for Br and I and at least 2 Å for each metal. Elements past Kr have def2's scalar-relativistic core potentials, and there is no other relativity, no spin–orbit coupling and no counterpoise correction. The second continuum is C-PCM, with 1.2 times the van der Waals radii (1.32 Å for H, and at least 2.4 Å for metals) and no surface tensions. The values in a vacuum are on the same structures. There most ions with two or more negative charges don't bind their last electrons, which only the basis holds in. CCSD(T) is a composite estimate of its basis limit in a vacuum, with ωB97M-V's solvation energy added: Hartree–Fock in quadruple zeta, MP2's correlation extrapolated from triple and quadruple zeta (both by PySCF), and Psi4's DLPNO-CCSD(T) less its local MP2 in triple zeta, with its normal cut-offs, but for a tight one on pairs and looser ones on triples. The bases are jun-cc-pV(n+d)Z for H, B to F and Al to Cl, cc-pwCVnZ for the d block, and aug-cc-pwCVnZ less its highest diffuse shell for the heavier p block, with core potentials from Cu on. The d block's outer cores and the heavier p block's d shells are correlated, and other cores are frozen. On 14 small reactions of ours, the local approximation was 0.014 eV (0.6% of their mean size) from canonical CCSD(T) on average, and at most 0.04 eV (3%), and bound every complex a little too weakly.", "charges_and_bond_orders": "Charges, Wiberg's bond orders (both in intrinsic atomic orbitals) and frontier levels are ωB97M-V's in SMD. Atoms are numbered by their lines in that point's own structure, and angles are in degrees.", "free_energies": "A free energy adds to each method's energy the zero-point and thermal terms of a rigid rotor and harmonic oscillator, with Grimme's free-rotor entropy for soft modes, at 1 mol/L. Each state is the lowest arrangement that was found for it, with no symmetry number or entropy of conformers, so values are for one bond. Changes of conformer and of hydrogen bonds, the moves of protons away from an intermediate's centre or within the reactants' and products' complexes, and a metal's uptake of water are all taken to be fast.", "barriers_and_rates": "The barrier is the largest rise in free energy along the path, from the separate reactants, their complex, or any intermediate that is reached before that rise's top. B3LYP-D4, with estimated thermal terms, judges which minima off the path are so reached. But where such a minimum seemed deep enough to raise the barrier, and its way in lay within about 30 kJ/mol of that top, ωB97M-V at 25 °C settles it for all methods. Every method's barrier is along the path that is lowest by ωB97M-V, which needn't be its own lowest. Rates are Eyring's, with no tunnelling or recrossing. The continuum is that of pure water at 25 °C at every temperature, which is a rough stand-in for a hot or concentrated bath, and its own entropy is counted in the energy. Bringing molecules together costs a gas's entropy here, so a barrier from the separate reactants probably grows too fast with temperature, by roughly 15 kJ/mol in 100 K, and these rates give no reliable activation energy."}, "known_errors": "These calculations missed their check against measurements, in every method. On 31 measured rates of molecules in water, ωB97M-V's barriers are 13 kJ/mol (17%) off on average, which is over a hundredfold in rate. It orders 49 of 53 clearly different pairs of molecules' rates rightly, but its differences are about as far off as the measured ones are large. Against 19 etch rates of Si, Ge and their compounds, each taken as one site's barrier, it's 27 kJ/mol (30%) off, and orders only 16 of 21 clear pairs rightly, so it doesn't predict selectivities. Its 22 activation energies are 30 kJ/mol (51%) too low on average. No molecule tested an oxidation, fluoride's attack on Si, or any bond of Si or Ge but Si–O, and nothing tested HfO₂, ZrO₂, a low-k film or any III–V compound but AlN. For Si–O bonds, ωB97M-V's barriers are 13 kJ/mol (19%) too high on average for four methylsiloxanes with H₃O⁺ and OH⁻, but 30 (30%) too low against six etch rates of silica. The continuum alone hydrates a small ion too weakly, so with few waters the separate reactants lie too high, by tens of kJ/mol where there are none, and the levels above them are too low. The barrier can still be much higher, with so little water to carry a proton or hydrate the group that leaves. In our own tests, three new searches in place of the one, with an earlier and less thorough way of following them up, moved 102 barriers by 4 kJ/mol (6%) on average, 13 of them by over 10, and by at most 26. Converging and vibrating the structures again in a triple-zeta basis on every atom moved 21 smaller cases' barriers by 1.2 kJ/mol (1.4%) on average, and by at most 4. The forces leave out the grid's response. Adding it, on a finer grid, moved 34 structures' free energies by 0.3 kJ/mol on average (0.4% of a typical barrier), and by at most 3.", "separate_reactants": {"about": "The zero of every level is the cluster alone at 1 mol/L, and the etchant together with its waters at 1 mol/L, each in the continuum.", "cluster": {"centre": "Si6", "centre's_charge": 2.04, "centre's_neighbours": [{"atoms": "Si6–O5", "group": "O(Si), which leaves", "length_ang": 1.609, "bond_order": 0.73, "charge": -1.03, "hydrogen_bonds_accepted": 0}, {"atoms": "Si6–O7", "group": "OH", "length_ang": 1.621, "bond_order": 0.78, "charge": -0.91, "hydrogen_bonds_accepted": 0, "angle_from_the_leaving_atom": 114}, {"atoms": "Si6–O8", "group": "OH", "length_ang": 1.618, "bond_order": 0.78, "charge": -0.91, "hydrogen_bonds_accepted": 0, "angle_from_the_leaving_atom": 109}, {"atoms": "Si6–F9", "group": "F", "length_ang": 1.608, "bond_order": 0.63, "charge": -0.58, "hydrogen_bonds_accepted": 0, "angle_from_the_leaving_atom": 106}], "highest_filled_eV": -11.588, "lowest_empty_eV": 0.46, "imaginary_modes_counted_as_real_per_cm": ["20i"]}, "etchant_with_its_waters": {"molecules": "F⁻", "highest_filled_eV": -10.196}}, "mechanism": "associative: the centre takes a new group, and the bond breaks afterwards", "lowest_path_found": [{"point": "the reactants' complex", "molecules": "Si₂H₅O₆F + F⁻", "free_energy_at_25_C_kJ_per_mol": {"ωB97M-V": -68.3, "PBE0-D3(BJ)": -75.6, "r²SCAN-D4": -82.6, "LC-ωPBE-D3(BJ)": -65.4, "CCSD(T)": -70.2, "ωB97M-V in C-PCM": -69.1}, "energy_without_thermal_terms_by_ωB97M-V_kJ_per_mol": -99.4, "centre": "Si6", "centre's_charge": 2.01, "centre's_neighbours": [{"atoms": "Si6–O5", "group": "O(Si), which leaves", "length_ang": 1.619, "bond_order": 0.72, "charge": -1.03, "hydrogen_bonds_accepted": 0}, {"atoms": "Si6–O7", "group": "OH", "length_ang": 1.6, "bond_order": 0.84, "charge": -0.97, "hydrogen_bonds_accepted": 0, "angle_from_the_leaving_atom": 114}, {"atoms": "Si6–O8", "group": "OH", "length_ang": 1.629, "bond_order": 0.76, "charge": -0.92, "hydrogen_bonds_accepted": 0, "angle_from_the_leaving_atom": 113}, {"atoms": "Si6–F9", "group": "F", "length_ang": 1.616, "bond_order": 0.61, "charge": -0.59, "hydrogen_bonds_accepted": 0, "angle_from_the_leaving_atom": 105}]}, {"point": "saddle 1", "what": "Between the two ends of its descents, Si6–F10 forms.", "unstable_mode_per_cm": "192i", "that_mode_mostly_changes": ["Si6–F10"], "free_energy_at_25_C_kJ_per_mol": {"ωB97M-V": -58.6, "PBE0-D3(BJ)": -57.3, "r²SCAN-D4": -68.1, "LC-ωPBE-D3(BJ)": -50.9, "CCSD(T)": -57.7, "ωB97M-V in C-PCM": -57.2}, "energy_without_thermal_terms_by_ωB97M-V_kJ_per_mol": -94.1, "centre": "Si6", "centre's_charge": 1.98, "centre's_neighbours": [{"atoms": "Si6–O5", "group": "O(Si), which leaves", "length_ang": 1.629, "bond_order": 0.71, "charge": -1.03, "hydrogen_bonds_accepted": 0}, {"atoms": "Si6–O7", "group": "OH", "length_ang": 1.641, "bond_order": 0.75, "charge": -0.92, "hydrogen_bonds_accepted": 0, "angle_from_the_leaving_atom": 116}, {"atoms": "Si6–O8", "group": "OH", "length_ang": 1.641, "bond_order": 0.75, "charge": -0.92, "hydrogen_bonds_accepted": 0, "angle_from_the_leaving_atom": 116}, {"atoms": "Si6–F9", "group": "F", "length_ang": 1.634, "bond_order": 0.57, "charge": -0.62, "hydrogen_bonds_accepted": 0, "angle_from_the_leaving_atom": 100}, {"atoms": "Si6–F10", "group": "F", "length_ang": 2.305, "bond_order": 0.18, "charge": -0.72, "hydrogen_bonds_accepted": 1, "angle_from_the_leaving_atom": 86}], "other_imaginary_modes_counted_as_real_per_cm": ["6i"]}, {"point": "intermediate 1", "what": "an adduct", "molecules": "Si₂H₅O₆F₂⁻", "free_energy_at_25_C_kJ_per_mol": {"ωB97M-V": -81.7, "PBE0-D3(BJ)": -77.9, "r²SCAN-D4": -88.5, "LC-ωPBE-D3(BJ)": -73.6, "CCSD(T)": -84.3, "ωB97M-V in C-PCM": -77.2}, "energy_without_thermal_terms_by_ωB97M-V_kJ_per_mol": -121.1, "centre": "Si6", "centre's_charge": 1.95, "centre's_neighbours": [{"atoms": "Si6–O5", "group": "O(Si), which leaves", "length_ang": 1.669, "bond_order": 0.65, "charge": -1.03, "hydrogen_bonds_accepted": 0}, {"atoms": "Si6–O7", "group": "OH", "length_ang": 1.673, "bond_order": 0.71, "charge": -0.93, "hydrogen_bonds_accepted": 0, "angle_from_the_leaving_atom": 118}, {"atoms": "Si6–O8", "group": "OH", "length_ang": 1.673, "bond_order": 0.71, "charge": -0.93, "hydrogen_bonds_accepted": 0, "angle_from_the_leaving_atom": 118}, {"atoms": "Si6–F9", "group": "F", "length_ang": 1.787, "bond_order": 0.43, "charge": -0.65, "hydrogen_bonds_accepted": 1, "angle_from_the_leaving_atom": 91}, {"atoms": "Si6–F10", "group": "F", "length_ang": 1.692, "bond_order": 0.5, "charge": -0.66, "hydrogen_bonds_accepted": 0, "angle_from_the_leaving_atom": 92}]}, {"point": "saddle 2", "what": "Between the two ends of its descents, Si6–O5 breaks and H14 moves from O7 to O5.", "unstable_mode_per_cm": "145i", "that_mode_mostly_changes": ["O5–Si6", "O5–H14"], "free_energy_at_25_C_kJ_per_mol": {"ωB97M-V": -13.9, "PBE0-D3(BJ)": -13.1, "r²SCAN-D4": -24.0, "LC-ωPBE-D3(BJ)": -1.4, "CCSD(T)": -18.2, "ωB97M-V in C-PCM": -9.8}, "energy_without_thermal_terms_by_ωB97M-V_kJ_per_mol": -51.3, "centre": "Si6", "centre's_charge": 2.02, "centre's_neighbours": [{"atoms": "Si6–O5", "group": "O(Si), which leaves", "length_ang": 2.517, "bond_order": 0.15, "charge": -1.13, "hydrogen_bonds_accepted": 0}, {"atoms": "Si6–O7", "group": "OH", "length_ang": 1.628, "bond_order": 0.77, "charge": -0.94, "hydrogen_bonds_accepted": 0, "angle_from_the_leaving_atom": 72}, {"atoms": "Si6–O8", "group": "OH", "length_ang": 1.615, "bond_order": 0.8, "charge": -0.93, "hydrogen_bonds_accepted": 0, "angle_from_the_leaving_atom": 87}, {"atoms": "Si6–F9", "group": "F", "length_ang": 1.624, "bond_order": 0.59, "charge": -0.61, "hydrogen_bonds_accepted": 0, "angle_from_the_leaving_atom": 172}, {"atoms": "Si6–F10", "group": "F", "length_ang": 1.61, "bond_order": 0.61, "charge": -0.59, "hydrogen_bonds_accepted": 0, "angle_from_the_leaving_atom": 81}], "other_changing_bonds": [{"atoms": "O5–H14", "length_ang": 1.796, "bond_order": 0.08}]}, {"point": "the products' complex", "molecules": "SiH₄O₄ + SiHO₂F₂⁻", "free_energy_at_25_C_kJ_per_mol": {"ωB97M-V": -49.4, "PBE0-D3(BJ)": -55.1, "r²SCAN-D4": -63.3, "LC-ωPBE-D3(BJ)": -41.1, "CCSD(T)": -55.3, "ωB97M-V in C-PCM": -44.0}, "energy_without_thermal_terms_by_ωB97M-V_kJ_per_mol": -79.0, "centre": "Si6", "centre's_charge": 1.98, "centre's_neighbours": [{"atoms": "Si6–O5", "group": "OH(Si), which leaves", "length_ang": 3.602, "bond_order": 0, "charge": -0.97, "hydrogen_bonds_accepted": 0}, {"atoms": "Si6–O7", "group": "O", "length_ang": 1.563, "bond_order": 1.05, "charge": -1.12, "hydrogen_bonds_accepted": 1}, {"atoms": "Si6–O8", "group": "OH", "length_ang": 1.632, "bond_order": 0.75, "charge": -0.95, "hydrogen_bonds_accepted": 0}, {"atoms": "Si6–F9", "group": "F", "length_ang": 1.623, "bond_order": 0.59, "charge": -0.61, "hydrogen_bonds_accepted": 0}, {"atoms": "Si6–F10", "group": "F", "length_ang": 1.626, "bond_order": 0.59, "charge": -0.61, "hydrogen_bonds_accepted": 0}]}], "barrier": {"at_25_C_kJ_per_mol": {"ωB97M-V": 67.9, "PBE0-D3(BJ)": 64.8, "r²SCAN-D4": 64.5, "LC-ωPBE-D3(BJ)": 72.2, "CCSD(T)": 66.1, "ωB97M-V in C-PCM": 67.4}, "range_over_the_methods_kJ_per_mol": 7.7, "that_range_as_percent_of_ωB97M-V's_barrier": 11, "by_ωB97M-V_it_runs": "from intermediate 1 to saddle 2", "its_parts_by_ωB97M-V_kJ_per_mol": {"energy_in_a_vacuum": 57.5, "the_continuum": 12.3, "zero_point_energy": -2.9, "thermal_enthalpy": -1.3, "minus_T_times_entropy": 2.3}, "the_same_rise_by_the_structures'_B3LYP-D4_kJ_per_mol": 60.9}, "rates": [{"celsius": 25, "barrier_by_ωB97M-V_kJ_per_mol": 67.9, "log10_of_the_rate_per_second_with_1_mol_per_L_of_etchant": {"ωB97M-V": 0.9, "PBE0-D3(BJ)": 1.4, "r²SCAN-D4": 1.5, "LC-ωPBE-D3(BJ)": 0.1, "CCSD(T)": 1.2, "ωB97M-V in C-PCM": 1.0}, "log10_of_the_dilute_rate_constant_from_the_separate_reactants_by_ωB97M-V_L_per_mol_s": "so high that the reactants' meeting would limit it"}, {"celsius": 80, "barrier_by_ωB97M-V_kJ_per_mol": 68.2, "log10_of_the_rate_per_second_with_1_mol_per_L_of_etchant": {"ωB97M-V": 2.8, "PBE0-D3(BJ)": 3.2, "r²SCAN-D4": 3.3, "LC-ωPBE-D3(BJ)": 2.1, "CCSD(T)": 3.0, "ωB97M-V in C-PCM": 2.8}}], "net_reaction": {"about": "That bond's reaction with the neutral reagent, between separate molecules in the continuum with no explicit water, each at 1 mol/L but for water, which is pure. Against eight measured equilibria, ωB97M-V's net reactions are 28 kJ/mol (109%) too favourable for the four in which HF replaces a borate's OH, and 6 (47%) off on average for the rest. Against the NBS tables (Wagman et al., J. Phys. Chem. Ref. Data 11, Suppl. 2, 1982), ωB97M-V in SMD hydrates a lone HF 14 kJ/mol (43%) too weakly, and a water 4 kJ/mol (16%) too strongly, which by itself makes the side with HF too high.", "smiles": "F + O[Si](O)(O)O[Si](O)(O)F >> O[Si](O)(F)F + O[Si](O)(O)O", "free_energy_at_25_C_kJ_per_mol": {"ωB97M-V": -26.9, "PBE0-D3(BJ)": -25.4, "r²SCAN-D4": -29.9, "LC-ωPBE-D3(BJ)": -23.7, "CCSD(T)": -26.3, "ωB97M-V in C-PCM": -23.3}, "energy_without_thermal_terms_by_ωB97M-V_kJ_per_mol": -18.4}, "starts_in_the_search": 10961, "series": ["Si–OSi(OH)₃, with OH or F on the centre, in which what changes is the number of F groups on the centre", "M(OH)₂F–OM(OH)₃, in which what changes is the element M", "Si(OH)₂F–OSi(OH)₃ with each etchant"], "structures_ang": {"the separate cluster": ["O -1.373 -2.008 1.056", "Si -1.193 -0.834 -0.059", "O -0.459 -1.336 -1.431", "O -2.723 -0.322 -0.278", "O -0.245 0.373 0.488", "Si 1.176 1.127 0.499", "O 1.483 1.993 -0.837", "O 2.341 0.025 0.709", "F 1.125 2.130 1.755", "H -0.593 -2.498 1.358", "H -0.848 -2.066 -1.935", "H -2.898 0.391 -0.910", "H 0.929 2.752 -1.075", "H 3.277 0.275 0.660"], "the reactants' complex": ["O -1.383 2.144 -1.237", "Si -0.805 0.637 -0.964", "O -2.099 -0.368 -0.944", "O 0.306 0.277 -2.082", "O -0.179 0.530 0.540", "Si 0.663 -0.297 1.648", "O 1.651 -1.393 1.030", "O -0.298 -1.034 2.738", "F 1.505 0.828 2.446", "F 2.042 -1.377 -1.386", "H -0.752 2.846 -1.457", "H -2.610 -0.479 -1.759", "H 1.025 -0.409 -1.848", "H 1.847 -1.404 0.009", "H -0.913 -0.502 3.266"], "saddle 1": ["O 1.807 -0.897 0.355", "Si 0.452 -1.520 -0.292", "O 0.699 -2.160 -1.778", "O -0.114 -2.821 0.524", "O -0.674 -0.339 -0.340", "Si -1.081 1.205 -0.017", "O -1.370 1.571 1.556", "O -0.490 2.343 -1.041", "F -2.629 1.208 -0.540", "F 1.068 1.442 0.784", "H 1.659 0.081 0.590", "H 1.127 -1.607 -2.448", "H -0.364 -2.704 1.453", "H -0.535 1.671 2.042", "H 0.444 2.527 -0.846"], "intermediate 1": ["O -0.014 -0.790 -2.794", "Si 0.605 -0.840 -1.278", "O 1.153 -2.383 -1.220", "O 1.830 0.240 -1.105", "O -0.516 -0.555 -0.150", "Si -0.961 0.445 1.110", "O -0.618 -0.043 2.673", "O -1.695 1.904 0.744", "F 0.626 1.264 1.051", "F -2.483 -0.287 1.220", "H -0.408 0.040 -3.101", "H 1.604 -2.678 -0.415", "H 1.683 0.818 -0.327", "H 0.256 0.241 2.975", "H -1.063 2.626 0.618"], "saddle 2": ["O 1.093 1.338 -0.516", "Si 0.634 0.863 1.026", "O 0.441 2.214 1.965", "O 1.952 0.199 1.782", "O -0.628 -0.060 0.834", "Si -1.329 -1.293 -1.245", "O -0.903 -2.393 -0.124", "O -0.248 -0.391 -2.037", "F -1.842 -2.262 -2.443", "F -2.703 -0.516 -0.926", "H 1.953 1.760 -0.655", "H -0.317 2.779 1.757", "H 2.228 -0.677 1.478", "H -0.621 -1.846 0.650", "H 0.289 0.283 -1.547"], "the products' complex": ["O 1.411 -2.332 0.493", "Si 0.926 -1.282 -0.671", "O -0.721 -1.105 -0.625", "O 1.427 -2.053 -2.025", "O 1.547 0.199 -0.580", "Si -0.995 2.146 1.069", "O 0.544 1.885 1.000", "O -1.968 1.173 0.191", "F -1.429 3.647 0.627", "F -1.568 2.113 2.591", "H 1.211 -2.117 1.416", "H -1.273 -1.899 -0.555", "H 1.320 -1.601 -2.875", "H 1.137 0.899 0.069", "H -1.568 0.327 -0.125"]}, "run_times": ["search by a learned potential (OrbMol-v2) plus a model of solvation, 2 runs (14 to 15 atoms): 110 to 1,073 s each on 16 vCPUs (AMD EPYC, Intel Xeon).", "convergence of saddles, with the descents to their ends, by B3LYP-D4 in C-PCM water, in PySCF, 2 runs (15 atoms): 252 to 314 s each on 8 vCPUs (AMD EPYC).", "relaxation of the lowest candidates by B3LYP-D4 in C-PCM water, in PySCF, 4 runs (14 to 15 atoms): 230 to 297 s each on 8 vCPUs (AMD EPYC, Intel Xeon).", "vibrations by B3LYP-D4 in C-PCM water, in PySCF, 6 runs (14 to 15 atoms): 177 to 224 s each on 16 vCPUs (AMD EPYC, Intel Xeon).", "relaxation of the lowest candidates by B3LYP-D4 in C-PCM water, in PySCF, 4 runs (1 to 9 atoms): 10 to 57 s each on 4 vCPUs (AMD EPYC).", "search by a learned potential (OrbMol-v2) plus a model of solvation, 3 runs (2 to 9 atoms): 11 to 208 s each on 4 vCPUs (AMD EPYC).", "vibrations by B3LYP-D4 in C-PCM water, in PySCF, 3 runs (2 to 9 atoms): 7 to 62 s each on 4 vCPUs (AMD EPYC).", "def2-TZVPD single points in PySCF, in four functionals in SMD water, and in ωB97M-V also in C-PCM and a vacuum, 10 runs (1 to 15 atoms): 8 to 383 s each on 4 vCPUs (AMD EPYC, Intel Xeon)."]}